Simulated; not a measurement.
{"formula": "LaAuAl6", "space_group": "P4/mmm", "property": "optical response and colour of a metal", "method": {"name": "r²SCAN", "program": "dft", "known_error": "In our tests on 21 metals, its reflectance near 633 nm missed the measured one by 4 percentage points in the median, but by 19 to 28 in copper, TiN and AuAl₂, and in an earlier test by 38 in VN."}, "notes": ["The spectrum is that of independent particles, without local fields or spin–orbit coupling. The free electrons' damping isn't calculated, but taken as 0.1 eV. The transitions between bands are smeared by 0.1 eV, and their lifetimes, which would smooth peaks and dips, are left out.", "A reflectance is a flat surface's at normal incidence, and the colour is that of its mirror reflection in daylight. They and ε are means over polarisations. The film is free-standing and has that mean ε, and the sunlight is AM1.5G. The sphere is far smaller than the wavelength, and a value for a range is a mean over photon energy. The dip is the lowest clear local minimum from 390 to 750 nm, and its place is only rough.", "r²SCAN misplaces the f levels of La, so the transitions from or to them are unreliable.", "The lowest plasmon is taken as the first energy at which ε₁ rises through zero with an ε₂ under 2, or under 5 if that zero is sharp. The strongest peak of energy loss can lie far higher. Over 8 eV ε₁ often grazes zero, so the plasmon can be many eV wide, and another zero could have counted. Its energy hasn't been tested against measurement."], "values": {"unscreened_plasma_energy_of_free_electrons_eV": 3.49, "least_unscreened_plasma_energy_over_polarisations_eV": 3.13, "polarisation_of_plasmon_and_onset": "across c", "lowest_plasmon_eV": 13.6, "interband_onset_eV": null, "reflectance_percent": {"450 nm": 58, "550 nm": 56, "633 nm": 55, "650 nm": 55}, "permittivity_at_633_nm": {"ε1": 2.5, "ε2": 23}, "dip_in_reflectance": {"wavelength_nm": 620, "reflectance_percent": 55}, "interband_ε2": {"0.5 eV": 84, "0.75 eV": 48, "1 eV": 34, "1.25 eV": 32, "1.5 eV": 27, "2 eV": 23, "3 eV": 24, "5 eV": 5.5}, "colour_CIELAB": {"L*": 79, "a*": 0, "b*": -2, "C*": 2}, "sunlight_absorbed_by_an_opaque_piece_percent": 39, "daylight_through_a_10_nm_film_percent": 18, "width_of_hyperbolic_range_eV": 0.0, "absorption_of_a_small_sphere_in_water_um2_per_um3": {"400 to 700 nm": 11, "700 to 1350 nm": 4.7}, "mean_interband_ε2_from_800_to_2500_nm": 41}, "structure": {"cell": {"a": 4.397, "c": 8.31}, "sites": [["La", "1a", 0, 0, 0], ["Au", "1b", 0, 0, 0.5], ["Al", "2h", 0.5, 0.5, 0.1517], ["Al", "4i", 0, 0.5, 0.3285]], "relaxed_in": "r²SCAN", "starting_structure": "a calculated one from the Alexandria database"}, "ground_state": {"method": "r²SCAN", "program": "dft", "energy_above_hull_meV_per_atom": 33, "magnetic_order": "none"}, "notes_on_the_results": {"notes": ["The free electrons' plasma energy is 3.49 eV (3.7 across c and 3.1 along c). The plasmon is given for light polarised across c, where the crystal conducts best. That polarisation's ε₁ first rises through zero at 1.65 eV, but with an ε₂ of 26 that is too damped to count as a plasmon. The lowest zero that is sharp, or has little loss, is the plasmon at 13.60 eV.", "For light polarised across c, the ε₂ of the transitions between bands is already over 1 at 0.3 eV, the lowest energy that is looked at, so no onset is given. A clear window, in which it stays under 1 just above the plasmon, is looked for only where the plasmon lies under 5 eV.", "The absorption of a small sphere of it in water has no strong, clear peak between 0.5 and 5 eV, but rises to 74 μm² per μm³ by 5 eV. The sphere's plasmon needs ε₁ near −3.5 and a small ε₂.", "From 0.94 eV to 1.64 eV, ε₁ is negative for one polarisation and positive for another, and that is the widest of several such stretches. But to count as hyperbolic it has to be larger in size than ε₂ in both, and no such range is 0.05 eV wide. Within that stretch it comes nearest at 1.33 eV, where ε is −5.4 + 30i across c and 5.2 + 29i along c."]}, "run_times": {"this_property": ["r²SCAN single point with independent-particle optics (8 atoms, 384 k-points, 192-point k-mesh for the optics, 84 bands, k·p interpolation between the k-points): 50 s on 4 vCPUs (AMD EPYC)."]}}